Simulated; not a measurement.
{"series": "Core levels after adsorption of AlCl3 on bare oxides", "what_changes": "the oxide", "about": "These values are gathered from the members' own records, and the series may have further members that aren't given here. A pair of members is compared in the methods that have both. The methods disagree on it if two put it in opposite orders, each by more than any stated margin, and it's otherwise too close to tell if one is within that margin. Signs are counted likewise. A percentage is null where the mean size is within the margin. Agreement between methods doesn't show that they're right.", "quantities": [{"quantity": "Al 2p3/2 binding energy from the clean face's vacuum level, in eV", "methods_and_checks": ["Plane-wave PAW DFT in VASP 6.6.1, as the difference of total energies with and without a core hole, corrected on a surface for the hole's periodic images. Each functional takes the same structure, which r²SCAN+rVV10 in our DFT code relaxed, mostly from a learned potential's proposal. Each element's binding energies are tied to one measured line, so the functionals' agreement on their size shows little, and it's their changes between members that test them. The runs have a frozen core, and on our test molecules r²SCAN's 2p shifts of Al, Si, P and S were on average 6 to 7% larger than all-electron PySCF's, by up to 0.6 eV, and some metals' were off by as large a share or more. A small shift whose initial- and final-state parts nearly cancel can be off by a larger one. A member with unlike atoms of an element gives the sort that its note names. Unless the quantity names an element, that atom can be of another element from one member to the next, as the one that binds comes first. Outside metals each face has its own zero, its vacuum level, so a change of binding energy between faces includes that of their potentials, and spectra wouldn't show it as it stands. Members can differ in their site and coverage, and their own records have the known errors."], "members": [{"member": "bare MgO(100)", "note": "2p3/2 of Al in AlCl3, bonded to 3 Cl, and to O of the surface; its sort is unchecked against measurements", "r²SCAN": 79.32, "HSE06": 79.22, "PBEsol": 79.09}, {"member": "bare α-Al₂O₃(0001)", "note": "2p3/2 of Al in AlCl3, bonded to 3 Cl, and to 3 O of the surface; its sort is unchecked against measurements", "r²SCAN": 80.69, "HSE06": 80.63, "PBEsol": 80.37}, {"member": "bare α-quartz SiO₂(0001), closed by siloxane bridges", "note": "2p3/2 of Al in AlCl3, bonded to 3 Cl, and to O of the surface; its sort is unchecked against measurements", "r²SCAN": 80.83, "HSE06": 80.8, "PBEsol": 80.55}, {"member": "bare anatase TiO₂(101)", "note": "2p3/2 of Al in AlCl3, bonded to 3 Cl, and to O of the surface; its sort is unchecked against measurements", "r²SCAN": 80.18, "HSE06": 80.2, "PBEsol": 79.91}, {"member": "bare monoclinic ZrO₂(-111)", "note": "2p3/2 of Al in AlCl3, bonded to 3 Cl, and to O of the surface; its sort is unchecked against measurements", "r²SCAN": 79.73, "HSE06": 79.71, "PBEsol": 79.51}, {"member": "bare monoclinic HfO₂(-111)", "note": "2p3/2 of Al in AlCl3, bonded to 3 Cl, and to O of the surface; its sort is unchecked against measurements", "r²SCAN": 79.94, "HSE06": 79.91, "PBEsol": 79.7}], "agreement": {"margin": 0.1, "all methods": {"on_each_member's_sign": {"agree": 6, "disagree": 0}, "on_each_pair's_order": {"agree": 15, "disagree": 0}}, "HSE06 against r²SCAN": {"on_each_member's_sign": {"agree": 6, "disagree": 0}, "on_each_pair's_order": {"agree": 15, "disagree": 0}, "mean_difference": -0.0367, "mean_absolute_difference_as_percent_of_the_mean_size": 0.1, "mean_absolute_difference_in_changes_between_members_as_percent_of_their_mean_size": 6.7}, "PBEsol against r²SCAN": {"on_each_member's_sign": {"agree": 6, "disagree": 0}, "on_each_pair's_order": {"agree": 15, "disagree": 0}, "mean_difference": -0.26, "mean_absolute_difference_as_percent_of_the_mean_size": 0.3, "mean_absolute_difference_in_changes_between_members_as_percent_of_their_mean_size": 6.4}}}, {"quantity": "shift from free AlCl3's Al bonded to 3 Cl, in eV", "methods_and_checks": ["Plane-wave PAW DFT in VASP 6.6.1, as the difference of total energies with and without a core hole, corrected on a surface for the hole's periodic images. Each functional takes the same structure, which r²SCAN+rVV10 in our DFT code relaxed, mostly from a learned potential's proposal. Each element's binding energies are tied to one measured line, so the functionals' agreement on their size shows little, and it's their changes between members that test them. The runs have a frozen core, and on our test molecules r²SCAN's 2p shifts of Al, Si, P and S were on average 6 to 7% larger than all-electron PySCF's, by up to 0.6 eV, and some metals' were off by as large a share or more. A small shift whose initial- and final-state parts nearly cancel can be off by a larger one. A member with unlike atoms of an element gives the sort that its note names. Unless the quantity names an element, that atom can be of another element from one member to the next, as the one that binds comes first. Outside metals each face has its own zero, its vacuum level, so a change of binding energy between faces includes that of their potentials, and spectra wouldn't show it as it stands. Members can differ in their site and coverage, and their own records have the known errors."], "members": [{"member": "bare MgO(100)", "note": "2p3/2 of Al in AlCl3, bonded to 3 Cl, and to O of the surface; counted from free AlCl3's Al bonded to 3 Cl; its sort is unchecked against measurements", "r²SCAN": -3.32, "HSE06": -3.42, "PBEsol": -3.31}, {"member": "bare α-Al₂O₃(0001)", "note": "2p3/2 of Al in AlCl3, bonded to 3 Cl, and to 3 O of the surface; counted from free AlCl3's Al bonded to 3 Cl; its sort is unchecked against measurements", "r²SCAN": -1.95, "HSE06": -2.01, "PBEsol": -2.03}, {"member": "bare α-quartz SiO₂(0001), closed by siloxane bridges", "note": "2p3/2 of Al in AlCl3, bonded to 3 Cl, and to O of the surface; counted from free AlCl3's Al bonded to 3 Cl; its sort is unchecked against measurements", "r²SCAN": -1.81, "HSE06": -1.84, "PBEsol": -1.85}, {"member": "bare anatase TiO₂(101)", "note": "2p3/2 of Al in AlCl3, bonded to 3 Cl, and to O of the surface; counted from free AlCl3's Al bonded to 3 Cl; its sort is unchecked against measurements", "r²SCAN": -2.46, "HSE06": -2.44, "PBEsol": -2.5}, {"member": "bare monoclinic ZrO₂(-111)", "note": "2p3/2 of Al in AlCl3, bonded to 3 Cl, and to O of the surface; counted from free AlCl3's Al bonded to 3 Cl; its sort is unchecked against measurements", "r²SCAN": -2.91, "HSE06": -2.93, "PBEsol": -2.9}, {"member": "bare monoclinic HfO₂(-111)", "note": "2p3/2 of Al in AlCl3, bonded to 3 Cl, and to O of the surface; counted from free AlCl3's Al bonded to 3 Cl; its sort is unchecked against measurements", "r²SCAN": -2.7, "HSE06": -2.73, "PBEsol": -2.7}], "agreement": {"margin": 0.1, "all methods": {"on_each_member's_sign": {"agree": 6, "disagree": 0}, "on_each_pair's_order": {"agree": 15, "disagree": 0}}, "HSE06 against r²SCAN": {"on_each_member's_sign": {"agree": 6, "disagree": 0}, "on_each_pair's_order": {"agree": 15, "disagree": 0}, "mean_difference": -0.0367, "mean_absolute_difference_as_percent_of_the_mean_size": 1.7, "mean_absolute_difference_in_changes_between_members_as_percent_of_their_mean_size": 6.7}, "PBEsol against r²SCAN": {"on_each_member's_sign": {"agree": 6, "disagree": 0}, "on_each_pair's_order": {"agree": 15, "disagree": 0}, "mean_difference": -0.0233, "mean_absolute_difference_as_percent_of_the_mean_size": 1.2, "mean_absolute_difference_in_changes_between_members_as_percent_of_their_mean_size": 6.0}}}, {"quantity": "Cl 2p3/2 binding energy from the clean face's vacuum level, in eV", "methods_and_checks": ["Plane-wave PAW DFT in VASP 6.6.1, as the difference of total energies with and without a core hole, corrected on a surface for the hole's periodic images. Each functional takes the same structure, which r²SCAN+rVV10 in our DFT code relaxed, mostly from a learned potential's proposal. Each element's binding energies are tied to one measured line, so the functionals' agreement on their size shows little, and it's their changes between members that test them. The runs have a frozen core, and on our test molecules r²SCAN's 2p shifts of Al, Si, P and S were on average 6 to 7% larger than all-electron PySCF's, by up to 0.6 eV, and some metals' were off by as large a share or more. A small shift whose initial- and final-state parts nearly cancel can be off by a larger one. A member with unlike atoms of an element gives the sort that its note names. Unless the quantity names an element, that atom can be of another element from one member to the next, as the one that binds comes first. Outside metals each face has its own zero, its vacuum level, so a change of binding energy between faces includes that of their potentials, and spectra wouldn't show it as it stands. Members can differ in their site and coverage, and their own records have the known errors."], "members": [{"member": "bare MgO(100)", "note": "2p3/2 of Cl in AlCl3, bonded to Al, and to Mg of the surface; its sort is unchecked against measurements", "r²SCAN": 203.86, "HSE06": 203.79, "PBEsol": 203.86}, {"member": "bare α-Al₂O₃(0001)", "note": "2p3/2 of Cl in AlCl3, bonded to Al, and to Al of the surface; its sort is unchecked against measurements", "r²SCAN": 204.99, "HSE06": 204.96, "PBEsol": 204.99}, {"member": "bare α-quartz SiO₂(0001), closed by siloxane bridges", "note": "2p3/2 of Cl in AlCl3, bonded to Al; its sort is unchecked against measurements", "r²SCAN": 204.5, "HSE06": 204.5, "PBEsol": 204.51}, {"member": "bare anatase TiO₂(101)", "note": "2p3/2 of Cl in AlCl3, bonded to Al, and to Ti of the surface; its sort is unchecked against measurements", "r²SCAN": 204.48, "HSE06": 204.53, "PBEsol": 204.45}, {"member": "bare monoclinic ZrO₂(-111)", "note": "2p3/2 of Cl in AlCl3, bonded to Al, and to Zr of the surface; its sort is unchecked against measurements", "r²SCAN": 204.35, "HSE06": 204.37, "PBEsol": 204.36}, {"member": "bare monoclinic HfO₂(-111)", "note": "2p3/2 of Cl in AlCl3, bonded to Al, and to Hf of the surface; its sort is unchecked against measurements", "r²SCAN": 204.55, "HSE06": 204.55, "PBEsol": 204.55}], "agreement": {"margin": 0.1, "all methods": {"on_each_member's_sign": {"agree": 6, "disagree": 0}, "on_each_pair's_order": {"agree": 11, "disagree": 0, "too_close_to_tell": 4}}, "HSE06 against r²SCAN": {"on_each_member's_sign": {"agree": 6, "disagree": 0}, "on_each_pair's_order": {"agree": 12, "disagree": 0, "too_close_to_tell": 3}, "mean_difference": -0.005, "mean_absolute_difference_as_percent_of_the_mean_size": 0.0, "mean_absolute_difference_in_changes_between_members_as_percent_of_their_mean_size": 12.0}, "PBEsol against r²SCAN": {"on_each_member's_sign": {"agree": 6, "disagree": 0}, "on_each_pair's_order": {"agree": 11, "disagree": 0, "too_close_to_tell": 4}, "mean_difference": -0.00167, "mean_absolute_difference_as_percent_of_the_mean_size": 0.0, "mean_absolute_difference_in_changes_between_members_as_percent_of_their_mean_size": 3.7}}}, {"quantity": "shift from free AlCl3's Cl bonded to Al, in eV", "methods_and_checks": ["Plane-wave PAW DFT in VASP 6.6.1, as the difference of total energies with and without a core hole, corrected on a surface for the hole's periodic images. Each functional takes the same structure, which r²SCAN+rVV10 in our DFT code relaxed, mostly from a learned potential's proposal. Each element's binding energies are tied to one measured line, so the functionals' agreement on their size shows little, and it's their changes between members that test them. The runs have a frozen core, and on our test molecules r²SCAN's 2p shifts of Al, Si, P and S were on average 6 to 7% larger than all-electron PySCF's, by up to 0.6 eV, and some metals' were off by as large a share or more. A small shift whose initial- and final-state parts nearly cancel can be off by a larger one. A member with unlike atoms of an element gives the sort that its note names. Unless the quantity names an element, that atom can be of another element from one member to the next, as the one that binds comes first. Outside metals each face has its own zero, its vacuum level, so a change of binding energy between faces includes that of their potentials, and spectra wouldn't show it as it stands. Members can differ in their site and coverage, and their own records have the known errors."], "members": [{"member": "bare MgO(100)", "note": "2p3/2 of Cl in AlCl3, bonded to Al, and to Mg of the surface; counted from free AlCl3's Cl bonded to Al; its sort is unchecked against measurements", "r²SCAN": -2.57, "HSE06": -2.64, "PBEsol": -2.58}, {"member": "bare α-Al₂O₃(0001)", "note": "2p3/2 of Cl in AlCl3, bonded to Al, and to Al of the surface; counted from free AlCl3's Cl bonded to Al; its sort is unchecked against measurements", "r²SCAN": -1.44, "HSE06": -1.47, "PBEsol": -1.45}, {"member": "bare α-quartz SiO₂(0001), closed by siloxane bridges", "note": "2p3/2 of Cl in AlCl3, bonded to Al; counted from free AlCl3's Cl bonded to Al; its sort is unchecked against measurements", "r²SCAN": -1.93, "HSE06": -1.93, "PBEsol": -1.93}, {"member": "bare anatase TiO₂(101)", "note": "2p3/2 of Cl in AlCl3, bonded to Al, and to Ti of the surface; counted from free AlCl3's Cl bonded to Al; its sort is unchecked against measurements", "r²SCAN": -1.95, "HSE06": -1.9, "PBEsol": -1.99}, {"member": "bare monoclinic ZrO₂(-111)", "note": "2p3/2 of Cl in AlCl3, bonded to Al, and to Zr of the surface; counted from free AlCl3's Cl bonded to Al; its sort is unchecked against measurements", "r²SCAN": -2.08, "HSE06": -2.06, "PBEsol": -2.08}, {"member": "bare monoclinic HfO₂(-111)", "note": "2p3/2 of Cl in AlCl3, bonded to Al, and to Hf of the surface; counted from free AlCl3's Cl bonded to Al; its sort is unchecked against measurements", "r²SCAN": -1.88, "HSE06": -1.88, "PBEsol": -1.89}], "agreement": {"margin": 0.1, "all methods": {"on_each_member's_sign": {"agree": 6, "disagree": 0}, "on_each_pair's_order": {"agree": 11, "disagree": 0, "too_close_to_tell": 4}}, "HSE06 against r²SCAN": {"on_each_member's_sign": {"agree": 6, "disagree": 0}, "on_each_pair's_order": {"agree": 12, "disagree": 0, "too_close_to_tell": 3}, "mean_difference": -0.005, "mean_absolute_difference_as_percent_of_the_mean_size": 1.4, "mean_absolute_difference_in_changes_between_members_as_percent_of_their_mean_size": 12.0}, "PBEsol against r²SCAN": {"on_each_member's_sign": {"agree": 6, "disagree": 0}, "on_each_pair's_order": {"agree": 11, "disagree": 0, "too_close_to_tell": 4}, "mean_difference": -0.0117, "mean_absolute_difference_as_percent_of_the_mean_size": 0.6, "mean_absolute_difference_in_changes_between_members_as_percent_of_their_mean_size": 3.7}}}, {"quantity": "shift from the substrate's own line, of a surface atom that the species has changed, in eV", "methods_and_checks": ["Plane-wave PAW DFT in VASP 6.6.1, as the difference of total energies with and without a core hole, corrected on a surface for the hole's periodic images. Each functional takes the same structure, which r²SCAN+rVV10 in our DFT code relaxed, mostly from a learned potential's proposal. Each element's binding energies are tied to one measured line, so the functionals' agreement on their size shows little, and it's their changes between members that test them. The runs have a frozen core, and on our test molecules r²SCAN's 2p shifts of Al, Si, P and S were on average 6 to 7% larger than all-electron PySCF's, by up to 0.6 eV, and some metals' were off by as large a share or more. A small shift whose initial- and final-state parts nearly cancel can be off by a larger one. A member with unlike atoms of an element gives the sort that its note names. Unless the quantity names an element, that atom can be of another element from one member to the next, as the one that binds comes first. Outside metals each face has its own zero, its vacuum level, so a change of binding energy between faces includes that of their potentials, and spectra wouldn't show it as it stands. Members can differ in their site and coverage, and their own records have the known errors."], "members": [{"member": "bare MgO(100)", "note": "2p3/2 of surface Mg bonded to 5 O, and to Cl of the species; its sort is unchecked against measurements", "r²SCAN": 0.78, "HSE06": 0.82, "PBEsol": 0.75}, {"member": "bare α-Al₂O₃(0001)", "note": "1s of surface O bonded to 3 Al, and to Al of the species; its sort is unchecked against measurements", "r²SCAN": 1.19, "HSE06": 1.21, "PBEsol": 1.15}, {"member": "bare α-quartz SiO₂(0001), closed by siloxane bridges", "note": "1s of surface O bonded to 2 Si, and to Al of the species; its sort is unchecked against measurements", "r²SCAN": 1.25, "HSE06": 1.25, "PBEsol": 1.18}, {"member": "bare anatase TiO₂(101)", "note": "2p3/2 of surface Ti bonded to 5 O, and to Cl of the species; its sort is unchecked against measurements", "r²SCAN": -0.05, "HSE06": -0.09, "PBEsol": -0.06}, {"member": "bare monoclinic ZrO₂(-111)", "note": "3d5/2 of surface Zr bonded to 6 O, and to Cl of the species; its sort is unchecked against measurements", "r²SCAN": 0.15, "HSE06": 0.16, "PBEsol": 0.12}, {"member": "bare monoclinic HfO₂(-111)", "note": "4f7/2 of surface Hf bonded to 6 O, and to Cl of the species; its sort is unchecked against measurements", "r²SCAN": 0.2, "HSE06": 0.22, "PBEsol": 0.18}], "agreement": {"margin": 0.1, "all methods": {"on_each_member's_sign": {"agree": 5, "disagree": 0, "too_close_to_tell": 1}, "on_each_pair's_order": {"agree": 13, "disagree": 0, "too_close_to_tell": 2}}, "HSE06 against r²SCAN": {"on_each_member's_sign": {"agree": 5, "disagree": 0, "too_close_to_tell": 1}, "on_each_pair's_order": {"agree": 13, "disagree": 0, "too_close_to_tell": 2}, "mean_difference": 0.00833, "mean_absolute_difference_as_percent_of_the_mean_size": 3.6, "mean_absolute_difference_in_changes_between_members_as_percent_of_their_mean_size": 4.6}, "PBEsol against r²SCAN": {"on_each_member's_sign": {"agree": 5, "disagree": 0, "too_close_to_tell": 1}, "on_each_pair's_order": {"agree": 13, "disagree": 0, "too_close_to_tell": 2}, "mean_difference": -0.0333, "mean_absolute_difference_as_percent_of_the_mean_size": 5.5, "mean_absolute_difference_in_changes_between_members_as_percent_of_their_mean_size": 3.5}}}]}